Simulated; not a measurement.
{"formula": "ScPt2In", "space_group": "Fm-3m", "property": "Raman spectrum", "method": {"name": "harmonic modes at Γ, from force constants by perturbation theory in r²SCAN", "program": "The DFT code, with our own scripts for the modes and their symmetries", "known_error": "In our tests on 8 metals, half of 23 measured Raman lines were met within 2.1%, but three were 13 to 15% off."}, "notes": ["The lines' areas aren't calculated.", "The k-points can move a metal's low modes far: in our tests a denser mesh raised one by half in one metal, and made a large imaginary one real in another.", "Wavevectors q are in the reciprocal axes of the conventional cell.", "The values leave out spin–orbit coupling.", "The remaining notes are on the crystal's structure and ground state.", "A real form can lie above another if it is made at high pressure or temperature. DFT can also misrank two forms, as r²SCAN puts rutile above anatase, and hcp Co above bcc."], "caution": "Some of these results are doubtful; see the notes after them.", "structure": {"cell": {"a": 6.547}, "sites": [["Sc", "4a", 0, 0, 0], ["Pt", "8c", 0.25, 0.25, 0.25], ["In", "4b", 0.5, 0.5, 0.5]], "relaxed_in": "r²SCAN", "starting_structure": "a calculated one from the Materials Project"}, "values": {"lines_allowed_by_symmetry": 1, "strongest_line_cm-1": 60, "strongest_line_percent_of_area": null, "strongest_line_efficiency_1e-9_per_cm_per_sr": null, "total_efficiency_1e-9_per_cm_per_sr": null, "lines": [{"frequency_cm-1": 60, "symmetry": "T2g", "kinetic_energy_and_motion": "Pt 100%"}], "optical_modes_by_where_symmetry_allows_them": {"Raman": "T2g", "infrared": "2T1u"}}, "ground_state": {"method": "r²SCAN", "program": "dft", "energy_above_hull_meV_per_atom": 12, "magnetic_order": "none"}, "notes_on_the_results": {"notes": ["In r²SCAN the crystal has no gap, so any laser would be in resonance.", "Its harmonic spectrum, by frozen waves, has a mode of 38i cm⁻¹ at q = (1/2, 1/2, 0), so the crystal may distort at 0 K, and all of this is for the undistorted structure.", "The remaining notes are on the crystal's structure and ground state.", "The crystal lies 12 meV per atom above another structure of this formula, one from our own calculations in space group Pmma."]}, "run_times": {"this_property": ["r²SCAN DFPT Γ-point phonons with their ground state (4 atoms, 14×14×14 k-mesh): 2.0 min on 16 vCPUs (AMD EPYC)."]}}